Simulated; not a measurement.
{"series": "Capture at the levels of Cu_i in α-Al₂O₃", "what_changes": "the charge", "about": "These values are gathered from the members' own records, and the series may have further members that aren't given here. A pair of members is compared in the methods that have both. The methods disagree on it if two put it in opposite orders, each by more than any stated margin, and it's otherwise too close to tell if one is within that margin. Signs are counted likewise. A percentage is null where the mean size is within the margin. Agreement between methods doesn't show that they're right.", "quantities": [{"quantity": "the level above the valence band, in eV", "methods_and_checks": ["DFT, in supercells of 120 to 224 sites, with the screened hybrid HSE06, r²SCAN with 1/ε∞ of exact exchange (DD-r²SCAN), the middle-range hybrid HISS and plain r²SCAN. Each has its own band edges and its own curves, along the line between the two charges' minima. A small v is a vacancy. HSE06's levels passed their lab check, missing 55 measured ones, mostly in Si, Ge and GaN, by 0.13 eV on average (10% of the gap), while HISS's and r²SCAN's failed it. HSE06's differences within a host missed by 0.14 eV, nearly their own mean size, its only three in oxides were about 0.4 eV too shallow, and no gate oxide or silicon nitride was checked."], "members": [{"member": "(+3/+2)", "HSE06": 0.79, "DD-r²SCAN": 1.69, "HISS": 1.11, "r²SCAN": 0.48}, {"member": "(+2/+1)", "HSE06": 2.83, "DD-r²SCAN": 4.16, "HISS": 3.43, "r²SCAN": 2.1}, {"member": "(+1/0)", "note": "0 is never the stable charge. Its own record has further notes.", "HSE06": 7.71, "DD-r²SCAN": 8.89, "HISS": 8.53, "r²SCAN": 6.81}], "agreement": {"margin": 0.03, "all methods": {"on_each_member's_sign": {"agree": 3, "disagree": 0}, "on_each_pair's_order": {"agree": 3, "disagree": 0}}, "DD-r²SCAN against HSE06": {"on_each_member's_sign": {"agree": 3, "disagree": 0}, "on_each_pair's_order": {"agree": 3, "disagree": 0}, "mean_difference": 1.14, "mean_absolute_difference_as_percent_of_the_mean_size": 30.1, "mean_absolute_difference_in_changes_between_members_as_percent_of_their_mean_size": 6.2}, "HISS against HSE06": {"on_each_member's_sign": {"agree": 3, "disagree": 0}, "on_each_pair's_order": {"agree": 3, "disagree": 0}, "mean_difference": 0.58, "mean_absolute_difference_as_percent_of_the_mean_size": 15.4, "mean_absolute_difference_in_changes_between_members_as_percent_of_their_mean_size": 7.2}, "r²SCAN against HSE06": {"on_each_member's_sign": {"agree": 3, "disagree": 0}, "on_each_pair's_order": {"agree": 3, "disagree": 0}, "mean_difference": -0.647, "mean_absolute_difference_as_percent_of_the_mean_size": 17.1, "mean_absolute_difference_in_changes_between_members_as_percent_of_their_mean_size": 8.5}}}, {"quantity": "the mean of the two charges' relaxation energies, in eV", "methods_and_checks": ["DFT, in supercells of 120 to 224 sites, with the screened hybrid HSE06, r²SCAN with 1/ε∞ of exact exchange (DD-r²SCAN), the middle-range hybrid HISS and plain r²SCAN. Each has its own band edges and its own curves, along the line between the two charges' minima. A small v is a vacancy. These missed their lab check: 20 in HSE06, mostly in GaN, were too large by 0.17 eV on average (53% of their mean), as an offset and not a factor, though changes within a host were good to 28%."], "members": [{"member": "(+3/+2)", "HSE06": 1.24, "DD-r²SCAN": 1.36, "HISS": 1.34}, {"member": "(+2/+1)", "HSE06": 1.48, "DD-r²SCAN": 1.56, "HISS": 1.59, "r²SCAN": 1.37}, {"member": "(+1/0)", "note": "0 is never the stable charge. Its own record has further notes. HSE06's, DD-r²SCAN's, HISS's and r²SCAN's rest on an extended curve.", "HSE06": 1.91, "DD-r²SCAN": 2.18, "HISS": 2.22, "r²SCAN": 1.85}]}, {"quantity": "the classical barrier to capturing an electron, in eV, where the level is in the gap and the curves give one under 2.5", "methods_and_checks": ["DFT, in supercells of 120 to 224 sites, with the screened hybrid HSE06, r²SCAN with 1/ε∞ of exact exchange (DD-r²SCAN), the middle-range hybrid HISS and plain r²SCAN. Each has its own band edges and its own curves, along the line between the two charges' minima. A small v is a vacancy. These missed their lab check: half of 16 in HSE06 were 0.12 to 2.3 eV where the measured activation energy is under 0.09, so a high one doesn't show that the real capture is slow."], "members": [{"member": "(+3/+2)", "note": "HSE06's is over 2.5."}, {"member": "(+2/+1)"}, {"member": "(+1/0)", "note": "0 is never the stable charge. Its own record has further notes. HSE06's, DD-r²SCAN's, HISS's and r²SCAN's rest on an extended curve."}]}, {"quantity": "the classical barrier to capturing a hole, in eV, where the level is in the gap and the curves give one under 2.5", "methods_and_checks": ["DFT, in supercells of 120 to 224 sites, with the screened hybrid HSE06, r²SCAN with 1/ε∞ of exact exchange (DD-r²SCAN), the middle-range hybrid HISS and plain r²SCAN. Each has its own band edges and its own curves, along the line between the two charges' minima. A small v is a vacancy. These missed their lab check: half of 16 in HSE06 were 0.12 to 2.3 eV where the measured activation energy is under 0.09, so a high one doesn't show that the real capture is slow."], "members": [{"member": "(+3/+2)", "HSE06": 0.04, "DD-r²SCAN": 0.03, "HISS": 0.01, "r²SCAN": 0.09}, {"member": "(+2/+1)", "note": "HSE06's, DD-r²SCAN's, HISS's and r²SCAN's rest on an extended curve."}, {"member": "(+1/0)", "note": "0 is never the stable charge. Its own record has further notes. HSE06's is over 2.5."}]}]}